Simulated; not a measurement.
{"subject": "Diffusion of one Ti adatom on Ru(0001), with a full layer of H in fcc hollows", "series": ["Adatoms on Ru(0001), with a full layer of H in fcc hollows, in which the adatom changes"], "substrate": "The cell has Ru₆₄H₁₆ and one adatom, in 10.79 × 10.79 Å at 120°, and is 22.9 Å high. The slab was cut from the bulk crystal, with 4 atomic layers. The lowest 2 are held at the bulk's places. Its lattice constants are r²SCAN+rVV10's. The clean slab was relaxed in each semilocal method, also from one random shake, which found nothing lower by over 0.02 eV.", "method": {"r²SCAN+rVV10": "Plane-wave PAW in the DFT code, with a cutoff of 510 eV (the middle of a smooth one), 3 × 3 k-points centred on Γ, Gaussian smearing of 0.15 eV extrapolated to zero, and a dipole correction. Sites and saddles were run without spin, unless a test of each found a lower magnetic state. Each site and saddle is converged to 0.03 eV/Å on DFT's own forces, and each saddle's DFT curvature along its path is negative or nearly zero, unless a doubt says otherwise. Forces had an SCF tolerance of 1e-6 eV an atom, which is looser than the default. Each energy had the default, and the program's search for lower electronic states.", "rev-vdW-DF2": "Converged in the same way in the same cell, with a cutoff of 510 eV. Its points began at r²SCAN+rVV10's, and it had no search of its own for other sites or paths.", "RPBE": "Converged in the same way in the same cell, with a cutoff of 510 eV. Its points began at r²SCAN+rVV10's, and it had no search of its own for other sites or paths.", "search": "The learned potential PET-MAD-S v1.6.0 and then PET-OMat-S v1.0.0, corrected to this case's 27 r²SCAN+rVV10 points, proposed the structures. From 6 unlike places it found 4 sites and traced 9 paths between sites. Exchange with the surface's atoms isn't covered. Every energy here is DFT's, but which sites a saddle joins, and the stability of each point in other directions, rest on that corrected potential. Two uncorrected potentials also relaxed starts on and between the surface's caps. DFT tried 1 proposal of theirs, which gave no site under the lowest until then.", "left_out": "The energies have no zero-point or thermal part, and no spin–orbit coupling. The cell is neutral, and the surface has no defects but those named."}, "known_errors": ["Against 87 measured barriers on flat faces, mostly of metals, r²SCAN+rVV10's median error is 26% (0.08 eV), more often too high than too low, which misses our mark of 20%. Between cases that share an adatom or a substrate and differ by over 0.1 eV, it has the right order in 169 of 186 pairs, with a mean error of 47% of the mean difference. The measurements have errors too, and those of different laboratories sometimes differ severalfold. Only 9 of them aren't on metals (Ge(001), Si(001), TiO2(110), graphene), and there the median error is 31% (0.09 eV), or 26% in PBEsol.", "Against 26 measured adsorption energies of metal atoms, nearly all on metals, r²SCAN+rVV10's median error is 26% (0.53 eV; always guessing the measured median gives 15%), and it binds too strongly in 21. That misses our mark of 10%.", "A harder search from other starts, begun on another potential, was made for 19 random cases of this sort (4 slower ones, on the less symmetric faces above all, had not ended, and may do worse). It changed 1 of 18 barriers by over 0.03 eV (+0.12 eV), and 3 more had a value in only one of the searches. Rearranged structures are only met by chance, and it met one over 0.1 eV below the usual search's lowest in 4 of those cases. In one its lowest site was 0.1 eV (3%) lower.", "Thicker or wider slabs of this sort weren't tried with an adatom."], "meanings": "An adsorption energy is from the clean slab and the free atom, and is negative where the atom binds. A barrier for hopping is the highest saddle on the lowest route that was found from the adatom's lowest site to a copy of it, less that site's energy. A structure counts as rearranged, and not as a site, if an atom of the slab has left its place, or if the adatom lies over 2 Å below where it would touch the slab from above (by covalent radii). Hydrogen isn't counted in that height, and at a site the hydrogens may have turned, and one may have left its atom, by up to 4.2 Å.", "doubts": ["Some of these results are doubtful; see the notes after them."], "energies_eV": {"barrier for hopping, in the easiest direction": {"r²SCAN+rVV10": 0.578, "rev-vdW-DF2": 0.58, "RPBE": 0.401}, "adsorption energy": {"r²SCAN+rVV10": -4.923, "rev-vdW-DF2": -5.385, "RPBE": -4.655}}, "agreement_between_methods": ["The barrier for hopping spans 0.179 eV among these 3 methods, or 34% of their mean size.", "The adsorption energy spans 0.730 eV among these 3 methods, or 15% of their mean size.", "They agree on the sign of each energy that more than one of them gives."], "rates_per_second": {"about": "At 25, 100, 250 and 400 °C, for crossing one copy of that saddle from the site that its barrier counts from, by transition-state theory with no tunnelling or recrossing. Every method takes r²SCAN+rVV10's prefactors, which treat the adatom alone, on a held slab, as a quantum harmonic oscillator. The prefactors haven't been checked against measurements, and an error of 0.1 eV in a barrier changes a rate 49-fold at 25 °C and 5.6-fold at 400 °C.", "hopping, in the easiest direction": {"prefactor": "4.2e12, 4.2e12, 4.2e12, 4.2e12 (from vibrations of 5.0, 5.0 and 8.9 THz at the site, and 5.4 and 10.0 THz across the saddle)", "r²SCAN+rVV10": "7.1e2, 6.5e4, 1.1e7, 2.0e8", "rev-vdW-DF2": "6.5e2, 6.1e4, 1.1e7, 1.9e8", "RPBE": "6.9e5, 1.6e7, 5.7e8, 4.1e9", "fastest_over_slowest": "1.1e3, 2.6e2, 53, 22"}}, "routes_in_r²SCAN+rVV10": {"barrier for hopping, in the easiest direction": "Routes of this height span the whole plane. On the corrected potential one of them has 4 moves, of 0.9, 0.9, 1.1 and 0.2 Å, and advances by (2.7, 0.0) Å. A move of under 0.3 Å is the surface's own rearrangement, such as a dimer's flip."}, "sites_and_saddles_in_r²SCAN+rVV10": {"lowest site": {"nearest_neighbours_A": "1 H at 2.00, 2 H at 2.11, 2 Ru at 2.28", "height_over_the_clean_slab's_outermost_atom_A": 0.73, "most_displaced_atom_of_the_slab": "H, by 1.32 Å, with its neighbours 1 Ru at 1.69, 1 Ti at 2.00 Å", "adatom's_Bader_charge_e": 1.32, "adatom's_Hirshfeld_moment_muB": 0.0, "change_in_the_work_function_eV": -1.03, "atoms_around_the_adatom_A": "Ti 0.00 0.00 0.00; H 0.00 -2.00 0.03; H -1.33 1.52 -0.63; H 1.33 1.52 -0.63; Ru 1.42 -0.17 -1.77; Ru -1.42 -0.17 -1.77; Ru 0.00 2.19 -1.67; Ru 0.00 -2.44 -1.60; H 2.69 -0.93 -0.69; H -2.69 -0.93 -0.69; H 1.34 -3.30 -0.73; H -1.34 -3.30 -0.73; H 0.00 3.74 -0.70; Ru 2.72 2.21 -1.77; Ru -2.72 2.21 -1.77; Ru 0.00 0.64 -3.89; Ru 2.72 -2.50 -1.76; Ru -2.72 -2.50 -1.76"}, "saddle of the hop": {"energy_over_the_lowest_site_eV": 0.578, "nearest_neighbours_A": "1 H at 1.76, 2 Ru at 2.41, 2 H at 2.45, 1 Ru at 2.60", "height_over_the_clean_slab's_outermost_atom_A": 0.89, "most_displaced_atom_of_the_slab": "H, by 2.49 Å, with its neighbours 1 Ti at 1.76 Å", "adatom's_Bader_charge_e": 1.54, "adatom's_Hirshfeld_moment_muB": 0.0, "change_in_the_work_function_eV": 0.0, "adatom's_rough_share_of_the_motion_along_the_path": 0.78, "atoms_around_the_adatom_A": "Ti 0.00 0.00 0.00; H -0.02 -0.85 1.54; Ru -1.38 0.47 -1.91; Ru 1.39 0.47 -1.91; H -1.28 1.93 -0.81; H 1.28 1.93 -0.81; Ru 0.00 -1.83 -1.85; H -2.64 -0.28 -0.85; H 2.65 -0.28 -0.85; H -1.29 -2.59 -0.84; H 1.30 -2.59 -0.84; Ru 0.00 2.80 -1.88; Ru -2.70 -1.86 -1.91; Ru 2.70 -1.86 -1.91"}, "other site 1": {"energy_over_the_lowest_site_eV": 0.538, "nearest_neighbours_A": "1 H at 1.76, 2 Ru at 2.45, 1 Ru at 2.46", "height_over_the_clean_slab's_outermost_atom_A": 0.89, "most_displaced_atom_of_the_slab": "H, by 2.65 Å, with its neighbours 1 Ti at 1.76 Å", "adatom's_Bader_charge_e": 1.57, "adatom's_Hirshfeld_moment_muB": 0.0, "change_in_the_work_function_eV": 0.2, "atoms_around_the_adatom_A": "Ti 0.00 0.00 0.00; H 0.03 -0.03 1.76; Ru 0.00 -1.56 -1.89; Ru 1.35 0.79 -1.89; Ru -1.36 0.79 -1.89; H 1.29 -2.28 -0.84; H 2.62 0.03 -0.84; H -1.29 -2.28 -0.84; H 1.33 2.26 -0.84; H -2.62 0.03 -0.84; H -1.34 2.26 -0.84; Ru 2.69 -1.55 -1.91; Ru -2.70 -1.55 -1.91; Ru 0.00 3.12 -1.91"}}, "clean_surface": {"work_function_eV": {"r²SCAN+rVV10": 5.06, "rev-vdW-DF2": 5.17, "RPBE": 4.83}, "top_layer's_d_band_centre_from_the_Fermi_level_eV": {"r²SCAN+rVV10": {"Ru": -1.83}}}, "free_atom": {"moment_muB": {"r²SCAN+rVV10": 4.0, "rev-vdW-DF2": 3.5, "RPBE": 3.7}, "note": "Each is that method's lowest state, while the real atom has 2 unpaired electrons (by ASE's table)."}, "notes_on_the_results": {"doubts": ["At the saddle of the hop one Ru–H bond has gone from 1.87 to 3.53 Å, with that H 1.76 Å from the adatom. So that barrier is of a move that breaks or stretches such a bond, and only the corrected potential says that it's remade afterwards."]}, "run_times": ["r²SCAN+rVV10 relaxation of a clean slab (80 atoms): 441 s on 16 vCPUs (AMD EPYC).", "search for sites and paths on the learned potential PET-MAD-S v1.6.0 (81 atoms): 307 s on 8 vCPUs (AMD EPYC).", "r²SCAN+rVV10 single points that steer the search in the DFT code, 8 runs (81 atoms): 99 to 1,037 s each on 16 vCPUs (Intel Xeon, Intel Xeon 6975P-C).", "search for sites and paths on the learned potential PET-OMat-S v1.0.0, corrected to the DFT points so far, 3 runs (81 atoms): 196 to 353 s each on 8 vCPUs (AMD EPYC, Intel Xeon).", "r²SCAN+rVV10 points that settle a minimum, and its search for lower states, in the DFT code, 3 runs (81 atoms): 674 to 905 s each on 16 vCPUs (AMD EPYC).", "r²SCAN+rVV10 points that settle a saddle, and its search for lower states, in the DFT code, 2 runs (81 atoms): 991 to 1,544 s each on 16 vCPUs (AMD EPYC, Intel Xeon).", "search for sites between the caps, on the learned potential PET-MAD-S v1.6.0 (81 atoms): 97 s on 16 vCPUs (AMD EPYC).", "search for sites between the caps, on the learned potential PET-OMat-S v1.0.0 (81 atoms): 49 s on 16 vCPUs (AMD EPYC).", "r²SCAN+rVV10 single point of a clean slab, with the search for lower states, in the DFT code (80 atoms): 426 s on 16 vCPUs (AMD EPYC).", "r²SCAN+rVV10 states of a free atom in the DFT code (1 atoms): 75 s on 8 vCPUs (AMD EPYC).", "r²SCAN+rVV10 single points for the adatom's vibrations in the DFT code, 2 runs (81 atoms): 258 to 503 s each on 16 vCPUs (AMD EPYC, Intel Xeon).", "rev-vdW-DF2 relaxation of a clean slab, 2 runs (80 atoms): 35 to 281 s each on 16 vCPUs (AMD EPYC).", "rev-vdW-DF2 single point of a clean slab, with the search for lower states, in the DFT code (80 atoms): 289 s on 16 vCPUs (AMD EPYC).", "rev-vdW-DF2 states of a free atom in the DFT code (1 atoms): 124 s on 8 vCPUs (AMD EPYC).", "rev-vdW-DF2 points that settle a minimum, and its search for lower states, in the DFT code (81 atoms): 571 s on 16 vCPUs (AMD EPYC).", "rev-vdW-DF2 points that settle a saddle, and its search for lower states, in the DFT code, 2 runs (81 atoms): 371 to 738 s each on 16 vCPUs (AMD EPYC, Intel Xeon).", "RPBE relaxation of a clean slab, 2 runs (80 atoms): 30 to 266 s each on 16 vCPUs (AMD EPYC).", "RPBE single point of a clean slab, with the search for lower states, in the DFT code (80 atoms): 233 s on 16 vCPUs (AMD EPYC).", "RPBE states of a free atom in the DFT code (1 atoms): 61 s on 8 vCPUs (AMD EPYC).", "RPBE points that settle a minimum, and its search for lower states, in the DFT code (81 atoms): 396 s on 16 vCPUs (AMD EPYC).", "RPBE points that settle a saddle, and its search for lower states, in the DFT code, 2 runs (81 atoms): 614 to 709 s each on 16 vCPUs (Intel Xeon)."]}